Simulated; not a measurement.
{"formula": "La2Pd5Sn", "space_group": "I4mm", "property": "electric field gradients and quadrupole couplings", "method": {"name": "r²SCAN", "program": "our DFT code", "known_error": "In our tests on 74 crystals, 83 quadrupole couplings of various elements lay typically 10% from the measured ones, and within 25% four times in five, though small ones can be far off."}, "notes": ["The gradients are for atoms at rest. Vzz is the tensor's principal value of largest size. A coupling is the size of eQVzz/h, for the isotope's tabulated quadrupole moment Q (Stone, IAEA, INDC(NDS)-0833, 2021). A site's number counts its element's sites in the structure's order.", "Spin–orbit coupling is left out, which can move the gradients at and beside Sn. In our tests it moved some heavy elements' by next to nothing, and Bi's in Bi₂Se₃ by over half."], "caution": "Some of these results are doubtful; see the notes after them.", "values": {"sites": {"La": {"Vzz_1e21_V_per_m2": 5.14, "asymmetry": 0.65, "Vzz_axis": "at right angles to c", "isotope": "139La", "quadrupole_coupling_size_MHz": 25.6, "highest_NQR_line_MHz": 5.24}, "Pd1": {"Vzz_1e21_V_per_m2": -10.3, "asymmetry": 0.0, "isotope": "105Pd", "quadrupole_coupling_size_MHz": 165, "highest_NQR_line_MHz": 49.5}, "Pd2": {"Vzz_1e21_V_per_m2": -12.3, "asymmetry": 0.13, "isotope": "105Pd", "quadrupole_coupling_size_MHz": 196, "highest_NQR_line_MHz": 58.5}, "Sn": {"Vzz_1e21_V_per_m2": 5.52, "asymmetry": 0.0}}}, "structure": {"cell": {"a": 6.331, "c": 8.419}, "sites": [["La", "4b", 0, 0.5, 0], ["Pd", "2a", 0, 0, 0.0096], ["Pd", "8c", 0.2138, 0.2138, 0.2616], ["Sn", "2a", 0, 0, 0.6833]], "relaxed_in": "r²SCAN", "starting_structure": "a calculated one from the Alexandria database"}, "ground_state": {"method": "r²SCAN", "program": "our DFT code", "energy_above_hull_meV_per_atom": 89, "magnetic_order": "none"}, "notes_on_the_results": {"notes": ["The gradient at Pd1 and Pd2 is what is left of large parts that cancel. In our repeats of gradients over 0.3 × 10²¹ V/m² that passed our other checks, our DFT code's and VASP's sizes differed by over a quarter at 3 of 36 sites of Pd and 12 of 55 of Pt.", "At Pd1, Pd2 and Sn, a coarser mesh of k-points may change the gradient by up to a quarter, or by 0.04 × 10²¹ V/m² where it is small."]}, "run_times": {"this_property": ["Our DFT code, r²SCAN single point with electric field gradients (8 atoms, 2,400 k-points): 23 s on 16 vCPUs (AMD EPYC).", "Our DFT code, r²SCAN single point with electric field gradients (8 atoms, 1,152 k-points): 43 s on 4 vCPUs (AMD EPYC).", "Together these used 9.0 vCPU-minutes."]}}